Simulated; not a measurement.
{"material": "amorphous Zr₈₄La₁₆ oxide", "family": "amorphous high-κ oxides", "design": {"base": "Zr", "second": "La", "second_percent": 16, "third": null, "third_percent": 0, "fourth": null, "fourth_percent": 0, "nitrogen": 0}, "nominal_atomic_percent": {"La": 5.48, "O": 65.75, "Zr": 28.77}, "method": "One cell of this glass, which learned potentials quenched from the melt and DFT then relaxed. One cell's values scatter about the glass's. Springs kept the hot anions from pairing. So fast a quench leaves more disorder than a real glass has, and the composition may really crystallise or unmix. VASP then calculated the cells in r²SCAN+rVV10 at one k-point, without spin. A cell counts as relaxed if no force is over 0.15 eV/Å. A learned potential proposes how the ions follow a strain or a field, and directions in which it slides are pinned. That can leave one cell's modulus a fifth too high. The moduli are Voigt's averages, an upper bound. Neighbours are counted within 1.32 times the cation's usual distance to its three nearest anions, and their means are over the cations. The mean bond length averages each kind of bond's median. The formation energy is from the elements' crystals and molecules, whose runs had their own cutoff and k-meshes, with no correction. The electrons' responses are plain r²SCAN's. The spectrum is of independent electrons on a finer mesh, with the empty bands raised by HSE06's shift. Tauc's line is fitted where α is 30,000 to 200,000 per cm, and no gap is given where it ends well below the cells' lowest transitions. The index is at 633 nm, from ε∞ in a finite field, with that spectrum's dispersion.", "check_against_measurements": {"summary": "Against measurements on dense films and bulk glasses of oxides and oxynitrides, this method's mean error, and its root-mean-square error in a change, were: density 1% low and 5% (45 cases); Young's modulus 18% low and 21% (29 cases); index 1% high and 3% (34 cases); dielectric constant κ 3% low and 37% (76 cases); Tauc gap 13% low and 23% (31 cases, and 1 with no value). Over amorphous materials of all sorts, they were 1% high and 2% for 50 bond lengths, and 1% high and 13% for 53 coordination numbers. No formation energy or thermal conductivity was compared.", "properties": {"density": {"bar": "met", "least_change_taken_as_resolved": "12%"}, "Young's modulus": {"bar": "missed, with an error in a change of 21% (23% among films), against a bar of 11% and 64% for predicting no change", "least_change_taken_as_resolved": "26%"}, "refractive index": {"bar": "missed, with an error in a change of 4.1% among films, against a bar of 3.5% and 19% for predicting no change", "least_change_taken_as_resolved": "7%"}, "dielectric constant κ": {"bar": "missed, with an error in a change of 37% (45% among films), against a bar of 15% and 90% for predicting no change", "least_change_taken_as_resolved": "57%"}, "Tauc gap": {"bar": "missed, with an error in a change of 23%, against a bar of 9% and 39% for predicting no change", "least_change_taken_as_resolved": "26%"}, "mean bond length": {"bar": "missed, with an error in a change of 2.7% among films, against a bar of 2% and 22% for predicting no change", "least_change_taken_as_resolved": "4%"}, "mean coordination number": {"bar": "missed, with an error in a change of 13% (15% among films), against a bar of 10% and 69% for predicting no change", "least_change_taken_as_resolved": "17%"}}}, "known_limit": "In the comparison with measurements, five of nine films with much La or Zr had a calculated κ of 1.6 to 1.8 times the measured one, though two of LaLuO₃ had a third too little. So a rise in κ that comes from adding either may not be real.", "atoms_in_the_cell": {"La": 6, "O": 67, "Zr": 29}, "density_g_per_cm3": 5.41, "youngs_modulus_gpa": 102.612, "mean_coordination": 6.429, "mean_bond_length_angstrom": 2.193, "formation_energy_ev_per_atom": -3.687, "bulk_modulus_gpa": 116.022, "shear_modulus_gpa": 37.931, "failures": [], "structure_from_the_learned_potential": {"cubic_cell_side_angstrom": 11.187, "positions_angstrom": {"La": [[8.552, 8.36, 1.985], [2.816, 5.041, 4.578], [3.097, 2.239, 0.052], [8.268, 4.926, 7.443], [10.981, 7.707, 10.11], [1.132, 9.749, 4.022]], "O": [[10.729, 9.4, 2.283], [4.545, 0.813, 1.182], [9.95, 5.955, 6.176], [7.17, 6.74, 6.32], [3.128, 4.122, 9.358], [0.861, 5.497, 3.161], [1.404, 0.92, 4.771], [5.427, 9.026, 6.305], [10.486, 0.965, 2.916], [0.364, 3.431, 4.959], [5.644, 10.042, 2.647], [1.301, 3.153, 1.395], [6.229, 6.565, 9.176], [2.845, 2.817, 3.659], [7.623, 9.166, 4.352], [5.533, 1.231, 3.86], [5.116, 2.676, 9.222], [3.577, 6.906, 6.197], [4.842, 3.805, 0.47], [7.086, 4.211, 9.935], [1.413, 6.509, 0.433], [0.976, 8.573, 5.949], [6.705, 0.582, 8.552], [2.689, 1.773, 6.851], [2.872, 10.052, 7.438], [10.252, 3.683, 2.685], [5.952, 4.25, 3.522], [1.151, 1.404, 10.115], [1.266, 9.825, 10.88], [3.757, 0.149, 9.504], [4.684, 3.104, 5.573], [4.932, 0.396, 6.3], [7.209, 8.592, 0.013], [0.52, 4.289, 10.324], [4.126, 8.142, 8.627], [8.736, 2.303, 9.052], [3.614, 10.59, 4.112], [10.033, 9.68, 5.086], [2.381, 4.31, 6.805], [9.297, 6.856, 3.781], [9.275, 6.047, 9.357], [9.573, 3.741, 0.254], [2.545, 8.625, 2.559], [0.712, 9.135, 8.491], [6.358, 9.298, 8.89], [5.063, 5.007, 7.648], [4.537, 6.351, 11.173], [8.42, 4.128, 4.937], [8.218, 10.84, 2.28], [9.662, 9.54, 10.95], [4.079, 8.891, 0.48], [10.004, 1.17, 0.24], [3.888, 6.034, 2.611], [7.248, 2.456, 0.965], [0.508, 0.404, 7.748], [1.802, 0.24, 1.94], [7.435, 0.28, 5.537], [7.183, 2.845, 6.799], [9.384, 8.353, 7.365], [11.142, 3.255, 7.987], [7.948, 1.855, 3.416], [9.923, 6.405, 0.854], [9.149, 10.781, 8.334], [1.372, 6.661, 8.502], [9.909, 1.047, 5.976], [7.0, 0.254, 11.079], [7.115, 6.059, 1.216]], "Zr": [[10.096, 5.045, 4.401], [3.03, 7.243, 1.239], [1.405, 4.724, 8.53], [0.884, 2.337, 3.233], [8.216, 1.146, 7.274], [0.631, 1.981, 6.467], [6.712, 2.893, 4.759], [6.454, 0.727, 1.995], [10.588, 9.894, 7.096], [5.123, 4.865, 9.78], [5.489, 8.088, 10.346], [2.292, 8.093, 7.32], [10.648, 2.559, 9.963], [0.25, 4.955, 1.265], [4.842, 10.453, 7.968], [6.882, 2.093, 10.046], [1.821, 10.835, 9.143], [9.147, 2.26, 1.765], [5.355, 7.112, 7.222], [8.948, 11.152, 4.173], [8.762, 7.776, 5.544], [4.07, 3.191, 7.458], [11.175, 10.743, 0.92], [5.499, 5.069, 1.839], [5.79, 10.283, 4.78], [8.456, 5.39, 10.998], [3.555, 1.325, 4.934], [3.683, 10.323, 1.973], [7.934, 10.138, 9.916]]}}, "structure_relaxed_by_dft": {"cubic_cell_side_angstrom": 11.179, "positions_angstrom": {"La": [[8.542, 8.327, 2.006], [2.822, 5.004, 4.578], [3.111, 2.229, 0.027], [8.249, 4.884, 7.44], [10.934, 7.628, 10.064], [1.145, 9.752, 4.067]], "O": [[10.672, 9.448, 2.377], [4.549, 0.787, 1.153], [9.954, 5.926, 6.189], [7.175, 6.722, 6.32], [3.126, 4.111, 9.344], [0.872, 5.498, 3.137], [1.399, 0.919, 4.758], [5.438, 9.032, 6.336], [10.465, 0.978, 2.888], [0.422, 3.446, 4.916], [5.626, 10.027, 2.647], [1.29, 3.169, 1.336], [6.242, 6.542, 9.19], [2.865, 2.792, 3.608], [7.629, 9.131, 4.354], [5.512, 1.225, 3.845], [5.113, 2.668, 9.22], [3.592, 6.904, 6.202], [4.826, 3.803, 0.476], [7.069, 4.193, 9.932], [1.39, 6.526, 0.418], [0.975, 8.562, 5.998], [6.702, 0.568, 8.547], [2.677, 1.777, 6.843], [2.899, 10.047, 7.457], [10.239, 3.694, 2.669], [5.962, 4.24, 3.532], [1.172, 1.501, 9.995], [1.332, 9.954, 10.923], [3.763, 0.195, 9.5], [4.663, 3.107, 5.541], [4.942, 0.424, 6.3], [7.253, 8.537, 11.163], [0.474, 4.356, 10.283], [4.116, 8.082, 8.652], [8.732, 2.307, 9.014], [3.611, 10.564, 4.132], [10.019, 9.692, 5.159], [2.415, 4.315, 6.791], [9.292, 6.827, 3.801], [9.249, 6.025, 9.344], [9.533, 3.765, 0.246], [2.487, 8.648, 2.54], [0.765, 9.127, 8.559], [6.334, 9.285, 8.909], [5.092, 4.988, 7.64], [4.514, 6.334, 0.0], [8.422, 4.087, 4.943], [8.205, 10.823, 2.27], [9.698, 9.543, 10.955], [4.094, 8.872, 0.516], [10.023, 1.199, 0.229], [3.888, 6.047, 2.637], [7.225, 2.457, 0.953], [0.487, 0.369, 7.675], [1.782, 0.319, 1.999], [7.434, 0.276, 5.503], [7.126, 2.811, 6.805], [9.391, 8.283, 7.431], [11.117, 3.272, 7.944], [7.935, 1.838, 3.391], [9.882, 6.419, 0.841], [9.131, 10.752, 8.299], [1.342, 6.645, 8.464], [9.856, 1.175, 5.91], [7.027, 0.242, 11.069], [7.089, 6.064, 1.252]], "Zr": [[10.102, 5.009, 4.411], [3.009, 7.237, 1.257], [1.401, 4.711, 8.493], [0.914, 2.31, 3.162], [8.213, 1.126, 7.242], [0.596, 1.979, 6.421], [6.697, 2.863, 4.757], [6.449, 0.714, 1.981], [10.618, 9.798, 7.143], [5.1, 4.854, 9.774], [5.483, 8.064, 10.36], [2.33, 8.074, 7.359], [10.626, 2.602, 9.937], [0.233, 4.974, 1.249], [4.862, 10.481, 7.973], [6.877, 2.082, 10.023], [1.83, 10.877, 9.126], [9.126, 2.276, 1.75], [5.37, 7.095, 7.233], [8.974, 11.148, 4.148], [8.767, 7.751, 5.56], [4.09, 3.167, 7.442], [11.132, 10.742, 0.948], [5.48, 5.062, 1.857], [5.795, 10.261, 4.783], [8.399, 5.411, 10.987], [3.547, 1.321, 4.923], [3.665, 10.323, 1.98], [7.946, 10.111, 9.907]]}}, "run_times": ["melt and quench on the learned potential PET-MAD-S 1.6 (with VASP's single points, to correct its pressure), 6 runs (97 to 102 atoms): 4,943 to 9,988 s each on 4 vCPUs (AMD EPYC, Intel Xeon).", "r²SCAN+rVV10 relaxation in VASP, 6 runs (97 to 102 atoms): 431 to 1,750 s each on 16 vCPUs (AMD EPYC).", "r²SCAN response to a field in VASP, 4 runs (97 to 102 atoms): 2,412 to 4,859 s each on 16 vCPUs (AMD EPYC, Intel Xeon).", "r²SCAN+rVV10 force constants in VASP, 4 runs (97 to 102 atoms): 529 to 1,660 s each on 16 vCPUs (AMD EPYC, Intel Xeon).", "r²SCAN+rVV10 elastic constants in VASP, 6 runs (97 to 102 atoms): 926 to 1,815 s each on 16 vCPUs (AMD EPYC).", "HSE06 levels in VASP, 4 runs (97 to 102 atoms): 230 to 502 s each on 16 vCPUs (AMD EPYC).", "r²SCAN optical spectrum in VASP, 4 runs (97 to 102 atoms): 1,069 to 1,736 s each on 16 vCPUs (AMD EPYC).", "r²SCAN response to a field in VASP (again, by damped steps, as the Born charges had missed their sum rule) (97 atoms): 3,254 s on 16 vCPUs (AMD EPYC)."]}